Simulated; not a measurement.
{"formula": "C22H24CoN4O8", "space_group": "P-1", "property": "magnetic ground state among collinear orders", "method": {"name": "r²SCAN+rVV10", "program": "dft", "known_error": "On insulators without a U in our tests, it told rightly whether a magnet has a net moment or is an antiferromagnet in 124 of 135, missed measured ordered moments by 0.4 μB on average, and gave an order to 9 of 22 that really have none. Its competing phases and elements may have used any of our builds. Put on one zero, their energies agreed within 0.13 meV per atom in nine of ten, but about one magnetic run in fifty ended in another state."}, "notes": ["The moments are spins alone, and a site's is that within a sphere whose radius is about 0.4 of its atom's shortest bond.", "A label such as O1 counts that element's sites, in the structure's order.", "Without a U, the gap in r²SCAN+rVV10 of a compound with moments on an open d shell can be several times too narrow."], "caution": "Some of these results are doubtful; see the notes after them.", "structure": {"cell": {"a": 7.286, "b": 8.823, "c": 9.205, "alpha": 79.23, "beta": 80.43, "gamma": 70.46}, "sites": [["N", "2i", 0.1507, 0.9506, 0.7898], ["N", "2i", 0.297, 0.7894, 0.6162], ["H", "2i", 0.047, 0.295, 0.7031], ["H", "2i", 0.0469, 0.5987, 0.0448], ["H", "2i", 0.1117, 0.4098, 0.4385], ["H", "2i", 0.2354, 0.6935, 0.8427], ["H", "2i", 0.2322, 0.4396, 0.0492], ["H", "2i", 0.2134, 0.7066, 0.1069], ["H", "2i", 0.2666, 0.2338, 0.2477], ["H", "2i", 0.2785, 0.7262, 0.3476], ["H", "2i", 0.3712, 0.7953, 0.0666], ["H", "2i", 0.3684, 0.9343, 0.31], ["H", "2i", 0.3876, 0.0575, 0.9089], ["H", "2i", 0.4563, 0.4728, 0.2464], ["Co", "1a", 0, 0, 0], ["C", "2i", 0.115, 0.2164, 0.6188], ["C", "2i", 0.1516, 0.2795, 0.4712], ["C", "2i", 0.1682, 0.0477, 0.6541], ["C", "2i", 0.2287, 0.8001, 0.7616], ["C", "2i", 0.2414, 0.1789, 0.3615], ["C", "2i", 0.2589, 0.9478, 0.5428], ["C", "2i", 0.3003, 0.1681, 0.9588], ["C", "2i", 0.2982, 0.011, 0.3952], ["C", "2i", 0.3778, 0.6287, 0.4136], ["C", "2i", 0.3987, 0.6431, 0.5574], ["C", "2i", 0.4791, 0.4856, 0.3562], ["O", "2i", 0.1208, 0.1868, 0.9961], ["O", "2i", 0.156, 0.5333, 0.1006], ["O", "2i", 0.2299, 0.8141, 0.1001], ["O", "2i", 0.386, 0.2648, 0.9744]], "relaxed_in": "r²SCAN+rVV10", "starting_structure": "a measured one from the Crystallography Open Database"}, "values": {"magnetic_order": "ferromagnetic", "kind_of_order_is_decided_in_this_method": false, "net_moment_μB_per_formula_unit": 3.0, "magnetisation_T": 0.064, "site_moments_μB": {"Co": 2.6, "O1": 0.03}, "list_of_orders": [{"order": "spins opposed in all of the Co–Co pairs at 7.29 Å, none at 8.82 Å and all at 9.21 Å", "energy_meV_per_magnetic_atom": -0.2}, {"order": "spins opposed in all of the Co–Co pairs at 7.29 Å, none at 8.82 Å and none at 9.21 Å", "energy_meV_per_magnetic_atom": -0.2}, {"order": "spins opposed in all of the Co–Co pairs at 7.29 Å, all at 8.82 Å and none at 9.21 Å", "energy_meV_per_magnetic_atom": -0.2}, {"order": "spins opposed in all of the Co–Co pairs at 7.29 Å, all at 8.82 Å and all at 9.21 Å", "energy_meV_per_magnetic_atom": -0.2}, {"order": "parallel spins", "energy_meV_per_magnetic_atom": 0}]}, "ground_state": {"method": "r²SCAN+rVV10", "program": "dft", "energy_above_hull_meV_per_atom": 158}, "notes_on_the_results": {"notes": ["By their coarse meshes of k-points, the list's energies can be several meV off.", "Its volume ends 6% smaller than in the measured structure from which it began. The calculation leaves out thermal and zero-point expansion.", "The magnetic order is undecided, since the lowest states are too close to rank with confidence. One of them has opposed spins and no net moment, and the values are for another. The spins lie 7.3 Å or more apart and hardly couple, so they would be paramagnetic at all but the lowest temperatures.", "No state is clearly lower than this one, of those found from nine collinear starts. The list's distances and energies, per Co, are from rougher runs with fewer k-points, on the structure relaxed from parallel spins. With the full k-points, and relaxed only where that promised a gain, the best other state lies 0.2 meV per Co lower. That is so slight that parallel spins are shown by convention. The list leaves out further states, from 0.0 up.", "Other spin states of Co were relaxed from the one that is given, of a net 3 μB per Co, with any net moment held. They kept its symmetry, so another distortion could lower them. The state of 1 μB lies 297 meV per Co higher."]}}